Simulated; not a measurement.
{"step": "PF2* → PF* + F*", "face": "IrAl(110)", "about": "Part of a network of reactions for the thermal atomic layer deposition of IrAl on itself. The slab was cut from the crystal at rev-vdW-DF2's lattice (a = 3.006 Å), and is 6.5 Å thick, with its lowest 50% of atoms held and Al and Ir outermost. In rev-vdW-DF2 it had the lowest surface energy, by only 1 to 3%, of 8 endings of 5 low-index faces that aren't polar, each in its smallest cell, at chemical potentials midway between those of the film's equilibria with its two neighbouring solids. In rev-vdW-DF2's tests of this slab with Cl, CO and an adatom, a finer k-mesh than the energies' moved an energy of adsorption by up to 0.04 eV (2.2%), a wider cell (where the site was the same) by 0.02 eV (1.0%), and more held layers by 0.08 eV (4.1%), where the percentages are of those energies' mean size.", "method": "Plane-wave PAW DFT in our DFT code. rev-vdW-DF2 made the structures and vibrations, from starts that learned potentials proposed, and r²SCAN+rVV10, optB88-vdW and RPBE are single points on those structures. optB88-vdW is close kin to rev-vdW-DF2, so their agreement shows little, and RPBE has no dispersion, so it binds large fragments too weakly. A star marks what is adsorbed. Each fragment is alone in its cell on a clean face, where a film that grows is crowded and rough. Energies are electronic, with no zero-point energy unless they say so. The slab is Al32Ir32, with its lowest 32 atoms held, in a cell of 1.02 nm² by 22.5 Å, with a dipole correction. Its k-mesh is 2×2 shifted for structures and 3×3 for energies, which are extrapolated from a Gaussian smearing of 0.2 eV. Each energy had a search for lower electronic states. rev-vdW-DF2's also tested for a magnet, and the other methods have spin only where it found one. Wavenumbers are with the slab held still, so by the reduced mass the stretch of a bond to one of its atoms is too low, by up to about half where that atom is much the lighter. Reactants and products are each at their lowest found, and apart, from runs that aren't among those timed here. Atoms count as bonded within 1.22 times the sum of their covalent radii plus 0.1 Å, and hollows of different stacking aren't told apart.", "search": "The learned potential PET-MAD began 18 scans and 40 guesses with the bonds half made, and refined the lowest, which it also tried at 24 other places. Another learned potential climbed from 32 copies of the lowest tops. DFT tried 2 of the lowest paths, and a lower one may exist. Moves between sites and conformers are taken to be faster than the step. One calculator jumped between all these structures, which is the likely cause of any warning on its trajectory's energy.", "known_errors": ["Against 15 barriers of small molecules on Ru, Rh, Ir and NiAl, derived from measurements (three are those of functionals that match molecular beams, one of them RPBE), the mean absolute error was 0.41 eV (46% of the mean size) in rev-vdW-DF2, 0.50 (55%) in r²SCAN+rVV10, 0.35 (39%) in optB88-vdW and 0.16 (18%) in RPBE. On average rev-vdW-DF2 put the 7 from the gas 0.56 eV (77%) too low, the 5 splittings on the surface 0.29 eV (31%) too low and the 3 recombinations 0.28 eV (22%) too high. In rev-vdW-DF2, 29 differences between them of over 0.2 eV (0.87 on average) were 58% off, and 86% had the right sign. So rev-vdW-DF2 missed our pass mark (0.2 eV and 25%, with differences under 50% off and 85% right in sign). RPBE met it. Trends between faces are barely tested. No measured case had a halogen, a precursor or a large ligand, or was on Mo or a silicide.", "A random 162 steps were searched again on PET-MAD alone, about three times as hard and from another seed. In rev-vdW-DF2 its top was over 0.1 eV lower (about 14% of a typical barrier) in 24, and that much higher in 11. Only 10 of the lower ones were converged saddles that lead to the products, and those were at most 0.5 eV lower.", "As a test of the program alone, VASP made r²SCAN+rVV10 single points on the same structures for 1099 steps of smaller fragments without spin. Its barriers differed from our DFT code's by a mean 0.004 eV (0.6% of their mean size), and by at most 0.03."], "outcome": "The top is a saddle that was converged on DFT's forces, with a negative curvature along its mode. DFT relaxations from its two sides gave the structures before and after it. Those could stop at 0.05 eV/Å, so either may be a shelf and no true minimum. The P–F distance is already 2.27 Å in the minimum before this saddle, which is past what counts as a bond. ", "top_above_the_reactants_eV": {"r²SCAN+rVV10": 0.53, "optB88-vdW": 0.16, "RPBE": 0.58}, "reaction_energy_eV": {"rev-vdW-DF2": 0.19, "r²SCAN+rVV10": 0.53, "optB88-vdW": -0.02, "RPBE": 0.28, "range": "0.55 eV, 216% of their mean size (0.55 eV without RPBE)", "signs": "too near zero to tell"}, "rates": {"about": "By transition-state theory, at kT/h over the highest in free energy of the top and the two sides, with no tunnelling, diffusion or count of equivalent paths. Where two fragments meet, a constant is per site, and is to be multiplied by both coverages. The adsorbate's atoms vibrate harmonically on a rigid slab, with imaginary modes and those under 50 cm⁻¹ raised to that, which understates the entropy of what is loosely bound.", "°C": [200, 300, 400], "forward": {"rev-vdW-DF2_zero_point_change_to_the_top_eV": -0.06, "rev-vdW-DF2_prefactor_over_the_top_at_300_°C_per_s": "4.6e+12", "log10_rate_constant_per_s": {"rev-vdW-DF2": [10.1, 10.6, 10.9], "r²SCAN+rVV10": [7.7, 8.6, 9.2], "optB88-vdW": [11.6, 11.8, 12.0], "RPBE": [7.1, 8.1, 8.8], "range": [4.5, 3.7, 3.2], "range_without_RPBE": [3.9, 3.2, 2.8]}}, "backward": {"rev-vdW-DF2_zero_point_change_to_the_top_eV": -0.01, "rev-vdW-DF2_prefactor_over_the_top_at_300_°C_per_s": "1.2e+12", "log10_rate_constant_per_s": {"rev-vdW-DF2": [11.0, 11.2, 11.3], "r²SCAN+rVV10": [12.2, 12.2, 12.2], "optB88-vdW": [10.2, 10.6, 10.8], "RPBE": [9.0, 9.5, 9.9], "range": [3.2, 2.7, 2.3], "range_without_RPBE": [2.0, 1.6, 1.4]}}}, "in_rev-vdW-DF2": {"apart": {"PF2*": "P to 2 Al and 2 Ir", "F*": "F to 1 Al", "PF*": "F to 1 Al; P to 2 Al and 2 Ir"}, "along_the_path": {"before": {"eV_against_the_top_on_the_structures_mesh": -0.2, "parting_P2–F3_Å": 2.27, "bonded": "F to 1 Al (×2); P to 2 Al and 2 Ir"}, "top": {"eV_against_the_top_on_the_structures_mesh": 0.0, "parting_P2–F3_Å": 3.06, "bonded": "F to 1 Al; P to 2 Al and 2 Ir; F to 2 Al"}, "after": {"eV_against_the_top_on_the_structures_mesh": -0.1, "parting_P2–F3_Å": 3.6, "bonded": "F to 1 Al (×2); P to 2 Al and 2 Ir"}}, "at_the_top": {"bonds_to_the_slab_Å": {"F1–Al(s)": [1.82], "P2–Ir(s)": [2.29, 2.3], "P2–Al(s)": [2.68, 2.89], "F3–Al(s)": [1.89, 2.2]}, "own_bonds_Å": {"F1–P2": 2.04}, "bader_charge_e": -1.37, "bader_charges_e": {"F1": -0.82, "P2": 0.33, "F3": -0.88}, "work_function_eV": {"clean": 5.22, "with_it": 5.36}, "d_band_centre_of_the_bonded_atoms_when_clean_eV": -1.69, "largest_move_of_a_slab_atom_Å": 0.32, "wavenumbers_cm-1": "43 142 151 180 214 242 343 349 424", "structure_Å": "F1 0.00 0.00 2.03; P2 -1.59 1.22 1.65; F3 -3.13 3.84 1.31; Al(s) 0.27 -0.09 0.23; Al(s) -3.52 2.56 -0.02; Ir(s) -2.54 0.10 -0.11; Ir(s) -0.76 2.40 -0.14; Al(s) -1.68 4.88 0.03"}}, "doubts": ["Some of these results are doubtful; see the notes after them."], "notes_on_the_results": {"doubts": ["On a rigid slab the saddle has no imaginary mode, so its lowest one is left out of the rates."]}, "run_times": ["a search for a fragment's poses with the learned potential PET-MAD (67 atoms): 272 s on 16 vCPUs (AMD EPYC).", "a search for a step's saddles with the learned potential PET-MAD (67 atoms): 373 s on 16 vCPUs (AMD EPYC).", "rev-vdW-DF2 search for a saddle and its ends in our DFT code, with the learned potential PET-MAD choosing the steps, 3 runs (67 atoms): 143 to 357 s each on 16 vCPUs (AMD EPYC, Intel Xeon).", "rev-vdW-DF2 relaxation of a slab in our DFT code (64 atoms): 18 s on 16 vCPUs (AMD EPYC).", "rev-vdW-DF2 single point on a slab in our DFT code, with a search for lower electronic states, 3 runs (64 to 67 atoms): 18 to 173 s each on 16 vCPUs (AMD EPYC).", "r²SCAN+rVV10 single point on a slab in our DFT code, with a search for lower electronic states, 2 runs (64 to 67 atoms): 67 to 209 s each on 16 vCPUs (AMD EPYC, Intel Xeon).", "optB88-vdW single point on a slab in our DFT code, with a search for lower electronic states, 2 runs (64 to 67 atoms): 24 to 34 s each on 16 vCPUs (AMD EPYC).", "RPBE single point on a slab in our DFT code, with a search for lower electronic states, 2 runs (64 to 67 atoms): 18 to 23 s each on 16 vCPUs (AMD EPYC).", "searches for saddles and their ends with a learned potential, and not DFT (67 atoms): 26 s on one shared H100.", "rev-vdW-DF2 force constants of an adsorbate by finite differences in our DFT code (67 atoms): 174 s on 16 vCPUs (AMD EPYC)."]}